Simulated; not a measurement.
{"film": "amorphous InGaZnO₄", "defect": "one added H", "method": "Plane-wave PAW DFT in VASP 6.6.1, with the potentials In_d, Ga_d_GW, Zn, O and H, at 450 eV, in a periodic amorphous cell of about 72 metal atoms, made self-consistent at the one k-point (¼, ¼, ¼). Each run begins with a rough one in PBEsol, which in a charged cell gives a BRMIX warning, as it starts from neutral atoms. Every run is a single point at a structure that r²SCAN relaxed in our DFT code, in a cell that a learned potential had quenched. A defect's structure is a minimum from a search about one site. It needn't be the lowest there, nor its charge the stable one. The cell has one defect for about 100 O, and a uniform background cancels any charge. Its O are matched to the perfect film's by the least movement, which also names any vacant site, and a distance from the defect is from the nearest of that site and its H. r²SCAN and LAK are meta-GGAs, and HSE06 is a screened hybrid. A shift is a core electron's binding energy, as XPS sees it, less its element's mean in the perfect cell. An initial-state shift has no hole, and is that of the depth of r²SCAN's 1s level, for the metals too. A shift with the hole comes from the cost in total energy of taking an electron from one atom's O 1s, In 3d, Ga 2p or Zn 2p shell and out of the cell, while the valence electrons relax, without spin, and the atoms and the other core electrons are held. That cost less the 1s level's depth is set against its mean over eight O, or two atoms of that metal, drawn at random from the perfect cell, and the difference is added to the initial-state shift. A defect's cell is aligned with the perfect one on the levels of the half of the atoms that lie furthest from the defect. The atoms described are any hydroxyl's O, the nearest metal to any H on metal and, where electrons are trapped, the nearby metal or pair of metals whose spheres gain most s electrons in r²SCAN. Beside an H, those must also match the metals that hold the electrons in our DFT code. If that leaves no O or no metal, the most changed one is added, which is that within 4 Å whose 1s level the defect moves most, up or down. In, Ga and Zn count as bonded to O within 2.65, 2.35 and 2.5 Å, and to H within 2.45, 2.2 and 2.25, and H to O within 1.3.", "film's_making": "The film is modelled by 8 cubic, periodic and stoichiometric cells of 168 atoms, with no surface and no hydrogen of their own. A learned potential cooled each from a melt, at 10 K/ps from 1,900 to 700 K, at no pressure. r²SCAN relaxed the cells to zero pressure, though a cube keeps a shear stress of about 1 GPa, and aged them: it put a vacancy (neutral, and +2) or a proton at each O, or a hydride beside each metal atom, relaxed, undid that and relaxed again, and kept any form that was over 0.04 eV lower with no O–O or metal–metal bond. A wider search can still find lower ones. A sputtered or ALD film isn't made so, and its structure may differ.", "known_errors": "An initial-state shift can have the wrong sign beside a defect: in our first 450 or so defects, r²SCAN's hole added 0.4 to 1.0 eV at a hydroxyl, and took 0.3 to 1.0 eV from a metal with trapped electrons, 0.2 ± 0.1 from a hydride's metal and 0.1 ± 0.2 from an O beside a vacancy. Beside a charged defect that was alone, with no free carriers, the shifts would be roughly 0.2 eV higher for each positive charge and lower for each negative one, which can be 100% of them, and that isn't added. The few drawn atoms leave the zero of the shifts with a hole unsure by about 0.04 eV, or 8% of a shift of 0.5 eV. In five defects' cells, a cutoff of 600 eV or four k-points moved r²SCAN's shifts by at most 0.01 eV, or 2% of their mean size. Between gases, such shifts were within about 5% of those of PySCF with all electrons, though each metal had only two or three gases. No larger cell was tried, and no second code has repeated a film.", "lab_check": "Against hydroxyls' measured O 1s shifts in eight crystalline hydroxides and oxyhydroxides, r²SCAN's were 14% (0.16 eV) off on average, mostly too small, which passes our bar of 25%. LAK's and HSE06's were 12% off. In amorphous InGaZnO₄, ZnGa₂O₄ and ZnAl₂O₄, seven separations of O 1s from a metal's line, less the same in that metal's own oxide, were 92% (0.23 eV) off in r²SCAN, which misses that bar, though the sources themselves scatter by 0.1 to 0.3 eV. The shifts of metal–metal bonds in GaSe and InSe had the right sign and were 33% too small, but are too few for a test. No shift at a vacancy or a hydride was checked.", "series": "XPS shifts: added H atoms in amorphous InGaZnO₄", "cell": {"name": "cell 7, site 126", "atoms_with_no_defect": "In24 Ga24 Zn24 O96", "side_Å": 12.85, "film's_density_g/cm³": 5.84}, "charge": "−1", "hydrogen_is": "a hydroxyl", "atoms_within_4_Å_of_the_defect_or_described_below,_by_their_numbers_in_this_cell,_xyz_in_Å": "H 168: 0.00 0.00 0.00; O 76: 1.01 0.02 0.07; O 115: -1.50 -0.42 -0.51; In 13: 1.20 -1.82 1.05; Zn 50: -1.07 0.07 -2.29; O 122: -0.56 -1.26 2.20; Ga 47: 1.59 1.58 -1.40; O 141: 0.73 0.53 -2.67; O 106: 1.27 2.55 0.15; Zn 59: -1.34 -2.32 -0.98; O 72: 0.53 -2.79 -0.72; O 126: -1.92 1.32 1.79; In 17: -0.68 2.83 0.82; In 11: 2.52 1.20 1.32; O 94: 0.58 1.81 2.53; Ga 40: -0.67 0.45 3.06; In 14: -3.20 0.26 0.43; O 93: -0.91 3.20 -1.35; O 154: 2.67 -0.59 2.43; O 92: 3.39 1.20 -0.92; Ga 33: -2.08 -2.29 2.18; O 97: -1.60 -1.77 -2.99; O 147: -2.15 -3.18 0.54; In 0: 3.52 -1.07 -1.51", "about_this_form": ["This form is a minimum in r²SCAN, but not in HSE06. Relaxing it in HSE06 in our DFT code led to another structure, with a move of 0.8 Å and a formation energy about 0.1 eV lower. All values here, HSE06's included, are at r²SCAN's structure.", "In r²SCAN this form's highest filled level lies over the conduction edge or within 0.3 eV of it, so in a larger cell the band may take its electrons.", "Its H is bonded as at charge +1, and metals nearby trap the two further electrons. Except in Ga-rich films with no In, such forms nearly always lie over their site's form at +1 in HSE06, even with the Fermi level at the conduction edge."], "atoms": [{"line": "O 1s of atom 76", "is": "a hydroxyl's O", "neighbours_(and_how_many_O_each_metal_has)": "In at 2.10 Å (5 O), Ga at 2.22 Å (5 O), In at 2.28 Å (7 O); H at 1.011 Å", "from_the_defect_Å": 1.01, "in_the_perfect_film": "In at 2.06 Å (4 O), In at 2.08 Å (5 O), In at 2.13 Å (6 O)", "moved_from_there_Å": 1.71, "initial-state_shift_in_r²SCAN_eV": 0.28, "of_which_the_change_from_the_perfect_film_eV": 0.8, "shift_with_the_hole_eV": {"r²SCAN": 0.52, "LAK": 0.61, "HSE06": 0.49}}, {"line": "In 3d of atom 0", "is": "a metal with a share of the trapped electrons", "neighbours": "O at 2.16, 2.35, 2.35 and 2.64 Å; nearest metal Ga at 3.28 Å", "from_the_defect_Å": 3.98, "in_the_perfect_film": "O at 2.08, 2.09, 2.12, 2.18 and 2.31 Å; nearest metal Ga at 3.21 Å", "moved_from_there_Å": 0.27, "s_electrons_gained_in_r²SCAN": 0.29, "initial-state_shift_in_r²SCAN_eV": 0.11, "of_which_the_change_from_the_perfect_film_eV": 0.1, "shift_with_the_hole_eV": {"r²SCAN": -0.78, "LAK": -0.74, "HSE06": -0.94}}], "other_atoms_within_4_Å": {"columns": "the atom (and its neighbours), its distance from the defect in Å, its initial-state shift in r²SCAN, and the change in that from the perfect film, in eV", "rows": ["O 115 (InZn2) 1.63 -0.41 0.31", "In 13 (5 O, was 4 O) 2.42 0.07 0.21", "Zn 50 (4 O) 2.53 0.01 0.22", "O 122 (InGa2) 2.60 -0.11 -0.11", "Ga 47 (5 O, was 4 O) 2.64 -0.04 0.10", "O 141 (Ga2Zn) 2.82 0.19 -0.28", "O 106 (In2GaZn, was In2Ga) 2.85 -0.62 -0.27", "Zn 59 (4 O, was 5 O) 2.85 0.06 0.37", "O 72 (InGaZn) 2.93 -0.34 0.20", "O 126 (In3Ga) 2.94 -0.25 0.17", "In 17 (6 O) 3.02 0.40 0.30", "In 11 (7 O, was 6 O) 3.08 0.17 0.50", "O 94 (In2Ga2, was InGa2) 3.16 0.02 0.25", "Ga 40 (5 O) 3.17 -0.23 0.08", "In 14 (6 O) 3.24 -0.25 0.06", "O 93 (InGa2) 3.59 0.23 0.13", "O 154 (In3Ga, was In2Ga) 3.66 0.48 0.78", "O 92 (In3Ga) 3.72 0.15 0.10", "Ga 33 (4 O) 3.78 0.11 0.03", "O 97 (InGaZn2) 3.82 0.87 0.51", "O 147 (Ga2Zn) 3.88 0.05 0.28"]}, "initial-state_shifts_in_r²SCAN_of_the_cell's_95_O_other_than_a_hydroxyl's": {"mean_change_from_the_perfect_film_of_the_12_within_4_Å_eV": 0.17, "greatest_eV": {"here": 0.87, "at_the_same_sites_in_the_perfect_film": 0.81}, "number_over_+0.8_eV": {"here": 2, "at_the_same_sites_in_the_perfect_film": 1}}, "rough_addition_to_the_shifts_beside_the_defect_if_it_were_alone,_with_no_background_or_free_carriers,_as_a_point_charge_in_the_film's_calculated_static_permittivity_eV": -0.2, "mean_seconds_for_one_hole_on_16_vCPUs,_with_the_last_two_starting_from_r²SCAN's_orbitals": {"the start in PBEsol": 240, "r²SCAN": 457, "LAK": 598, "HSE06": 3200}, "run_times": ["r²SCAN ground state, with core levels and field gradients, in VASP, 2 runs (168 to 169 atoms): 498 to 541 s each on 16 vCPUs (AMD EPYC).", "single points with a core hole in r²SCAN, then LAK, then HSE06, in VASP, 2 runs (169 atoms): 3,828 to 5,166 s each on 16 vCPUs (AMD EPYC, Intel Xeon).", "LAK ground state, with core levels and field gradients, in VASP (169 atoms): 597 s on 16 vCPUs (AMD EPYC).", "HSE06 ground state, with core levels and field gradients, in VASP (169 atoms): 4,668 s on 16 vCPUs (AMD EPYC)."]}